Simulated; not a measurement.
{"material": "amorphous Si₆₇C₃₃ at 2.352 g/cm³", "family": "covalent amorphous films", "design": {"base": "Si", "second": "C", "second_percent": 33, "third": null, "third_percent": 0, "fourth": null, "fourth_percent": 0, "packing": 95}, "nominal_atomic_percent": {"C": 33.0, "Si": 67.0}, "method": "One cell of this glass, which learned potentials quenched from the melt and DFT then relaxed. One cell's values scatter about the glass's. Springs hindered gas molecules from forming while it was hot, and where there is Si they also hinder any O from bonding to C or H. The density is an input. So fast a quench leaves far more dangling bonds than a real film has, and the composition may really crystallise or unmix. VASP then calculated the cells in r²SCAN+rVV10 at one k-point, without spin. A cell counts as relaxed if no force is over 0.15 eV/Å. A learned potential proposes how the ions follow a strain or a field, and directions in which it slides are pinned. That can leave one cell's modulus a fifth too high. The moduli are Voigt's averages, an upper bound. Neighbours are counted within 0.4 Å of the sum of their covalent radii but not across four-membered rings, and their means are over the atoms other than hydrogen. The mean bond length averages each kind of bond's median, and leaves out bonds to hydrogen. The formation energy is from the elements' crystals and molecules, whose runs had their own cutoff and k-meshes, with no correction. The electrons' responses are plain r²SCAN's. The spectrum is of independent electrons on a finer mesh, with the empty bands raised by HSE06's shift. The index is at 633 nm, from ε∞ in a finite field, with that spectrum's dispersion. A defect's absorption can pull a cell's index below √ε∞.", "check_against_measurements": {"summary": "Against measurements on deposited films, at their measured densities, this method's mean error, and its root-mean-square error in a change, were: Young's modulus 15% high and 31% (9 cases, and 4 with no value); index 31% high and 76% (10 cases, and 7 with no value); dielectric constant κ 4% low and 23% (13 cases, and 1 with no value). Over amorphous materials of all sorts, they were 1% high and 2% for 50 bond lengths, and 1% high and 13% for 53 coordination numbers. The index did no better than predicting no change. No formation energy or thermal conductivity was compared.", "properties": {"Young's modulus": {"bar": "missed, with an error in a change of 31%, against a bar of 22% and 143% for predicting no change", "least_change_taken_as_resolved": "37%"}, "dielectric constant κ": {"bar": "missed, with an error in a change of 23%, against a bar of 15% and 40% for predicting no change", "least_change_taken_as_resolved": "27%"}, "mean bond length": {"bar": "missed, with an error in a change of 2.7% among films, against a bar of 2% and 22% for predicting no change", "least_change_taken_as_resolved": "4%"}, "mean coordination number": {"bar": "missed, with an error in a change of 13% (15% among films), against a bar of 10% and 69% for predicting no change", "least_change_taken_as_resolved": "17%"}}, "failed": {"refractive index": "an error in a change of 76%, against a bar of 3.5% and 18% for predicting no change"}}, "atoms_in_the_cell": {"C": 33, "Si": 67}, "density_g_per_cm3": 2.352, "youngs_modulus_gpa": 133.275, "mean_coordination": 3.84, "mean_bond_length_angstrom": 2.076, "formation_energy_ev_per_atom": 0.266, "pressure_gpa": -5.528, "bulk_modulus_gpa": 67.782, "shear_modulus_gpa": 56.843, "hse06_gap_between_levels_at_gamma_ev": 0.302, "failures": ["It gave no response to a field. Its ε∞ was very uneven or far too large, as a level in the gap can make it, and is left out."], "structure_from_the_learned_potential": {"cubic_cell_side_angstrom": 11.716, "positions_angstrom": {"C": [[11.114, 0.508, 6.449], [6.08, 1.776, 1.941], [5.293, 0.535, 11.033], [11.177, 10.269, 3.866], [2.379, 10.119, 2.921], [4.09, 11.14, 8.346], [5.166, 10.936, 2.216], [0.26, 9.141, 0.865], [8.036, 4.12, 2.301], [11.335, 2.0, 9.193], [10.765, 2.982, 2.843], [10.202, 11.213, 10.933], [2.172, 3.885, 3.086], [8.131, 1.505, 9.248], [2.503, 1.312, 10.14], [9.115, 5.214, 11.518], [4.382, 1.154, 4.585], [4.859, 5.028, 9.624], [1.08, 10.888, 8.647], [6.76, 3.262, 11.222], [5.289, 1.887, 8.349], [2.503, 8.437, 7.444], [2.144, 10.97, 5.844], [0.098, 0.408, 1.625], [2.194, 1.813, 7.164], [3.856, 3.34, 0.258], [3.049, 1.218, 1.62], [1.31, 1.156, 4.112], [0.224, 3.571, 5.465], [9.524, 1.943, 0.265], [7.575, 10.683, 0.309], [0.818, 3.064, 0.358], [1.813, 4.348, 9.888]], "Si": [[0.542, 0.851, 7.9], [0.622, 4.86, 11.416], [8.425, 3.503, 0.427], [3.299, 9.668, 11.298], [0.684, 2.918, 3.808], [6.387, 1.773, 10.032], [4.37, 5.065, 7.949], [2.173, 5.794, 2.856], [1.328, 7.682, 8.577], [9.545, 1.834, 3.825], [1.779, 11.288, 10.353], [6.172, 0.062, 0.894], [5.88, 3.247, 7.168], [1.749, 0.26, 2.505], [3.894, 9.625, 1.859], [0.095, 10.956, 0.173], [7.708, 8.573, 3.379], [6.328, 10.371, 3.552], [3.928, 6.416, 4.42], [10.377, 11.558, 2.736], [7.424, 10.154, 10.152], [3.474, 4.72, 10.774], [10.433, 5.946, 0.951], [1.149, 2.615, 10.248], [1.528, 8.185, 11.307], [11.014, 5.27, 5.211], [5.2, 11.312, 5.256], [2.611, 7.874, 5.711], [9.802, 9.508, 10.183], [10.331, 5.19, 10.077], [5.576, 3.376, 0.94], [10.551, 2.279, 5.974], [3.486, 1.284, 8.508], [7.565, 6.333, 11.629], [1.718, 5.23, 8.257], [5.648, 0.133, 7.501], [10.956, 5.591, 7.773], [9.878, 10.792, 6.878], [10.343, 3.341, 8.147], [11.163, 2.159, 1.209], [9.122, 11.67, 0.673], [2.536, 10.264, 7.564], [7.989, 3.317, 8.418], [0.732, 7.125, 4.276], [11.389, 9.572, 8.419], [8.073, 8.866, 1.02], [6.62, 4.738, 10.058], [3.418, 4.113, 4.588], [1.844, 3.59, 6.47], [7.267, 2.601, 3.205], [6.578, 5.353, 1.845], [10.015, 9.158, 4.936], [3.102, 9.912, 4.69], [5.592, 7.339, 2.979], [2.441, 3.013, 1.443], [2.364, 6.253, 0.545], [2.65, 1.009, 5.44], [5.395, 2.762, 4.873], [7.91, 11.589, 8.285], [0.691, 9.178, 2.796], [9.837, 1.269, 10.222], [9.831, 4.628, 2.917], [4.552, 0.942, 2.709], [4.932, 10.629, 9.997], [3.704, 1.477, 11.542], [10.337, 8.279, 0.447], [0.448, 11.469, 5.075]]}}, "structure_relaxed_by_dft": {"cubic_cell_side_angstrom": 11.716, "positions_angstrom": {"C": [[11.127, 0.516, 6.449], [6.079, 1.776, 1.959], [5.293, 0.523, 11.026], [11.177, 10.268, 3.873], [2.364, 10.126, 2.898], [4.093, 11.149, 8.33], [5.144, 10.933, 2.21], [0.252, 9.147, 0.843], [8.045, 4.134, 2.312], [11.342, 2.001, 9.183], [10.772, 2.97, 2.842], [10.192, 11.216, 10.933], [2.186, 3.896, 3.098], [8.133, 1.515, 9.273], [2.505, 1.324, 10.143], [9.085, 5.215, 11.492], [4.392, 1.16, 4.607], [4.821, 5.003, 9.581], [1.088, 10.885, 8.644], [6.746, 3.264, 11.222], [5.313, 1.876, 8.365], [2.546, 8.436, 7.443], [2.156, 10.969, 5.834], [0.084, 0.407, 1.633], [2.204, 1.815, 7.167], [3.861, 3.338, 0.257], [3.043, 1.225, 1.625], [1.322, 1.163, 4.114], [0.223, 3.571, 5.467], [9.522, 1.942, 0.266], [7.568, 10.661, 0.312], [0.821, 3.068, 0.373], [1.78, 4.374, 9.916]], "Si": [[0.558, 0.847, 7.899], [0.666, 4.881, 11.464], [8.417, 3.502, 0.422], [3.286, 9.671, 11.251], [0.695, 2.917, 3.809], [6.399, 1.769, 10.054], [4.359, 5.175, 7.892], [2.201, 5.82, 2.9], [1.372, 7.698, 8.609], [9.533, 1.838, 3.83], [1.783, 11.304, 10.351], [6.166, 0.058, 0.892], [5.867, 3.247, 7.189], [1.74, 0.265, 2.506], [3.857, 9.636, 1.816], [0.088, 10.974, 0.165], [7.73, 8.54, 3.391], [6.251, 10.277, 3.546], [3.966, 6.4, 4.478], [10.359, 11.554, 2.751], [7.428, 10.149, 10.133], [3.46, 4.726, 10.776], [10.447, 5.931, 0.888], [1.151, 2.628, 10.262], [1.531, 8.156, 11.326], [11.076, 5.299, 5.149], [5.236, 11.327, 5.255], [2.608, 7.854, 5.7], [9.794, 9.507, 10.168], [10.275, 5.128, 10.038], [5.577, 3.37, 0.945], [10.547, 2.285, 5.974], [3.495, 1.284, 8.518], [7.524, 6.355, 11.614], [1.645, 5.248, 8.276], [5.675, 0.134, 7.508], [10.864, 5.572, 7.735], [9.88, 10.796, 6.853], [10.333, 3.324, 8.142], [11.169, 2.154, 1.214], [9.107, 11.685, 0.68], [2.547, 10.266, 7.552], [7.965, 3.356, 8.442], [0.73, 7.151, 4.269], [11.386, 9.565, 8.407], [8.056, 8.835, 1.021], [6.589, 4.751, 10.055], [3.439, 4.102, 4.607], [1.837, 3.596, 6.487], [7.274, 2.61, 3.218], [6.584, 5.345, 1.842], [10.04, 9.121, 4.956], [3.073, 9.891, 4.658], [5.646, 7.277, 3.028], [2.447, 3.021, 1.45], [2.423, 6.268, 0.602], [2.653, 1.012, 5.446], [5.421, 2.777, 4.891], [7.943, 11.602, 8.277], [0.68, 9.18, 2.785], [9.843, 1.264, 10.225], [9.847, 4.618, 2.908], [4.547, 0.946, 2.714], [4.949, 10.613, 9.974], [3.706, 1.476, 11.543], [10.322, 8.27, 0.432], [0.451, 11.478, 5.07]]}}, "run_times": ["melt and quenches on learned NEPs in LAMMPS, and an anneal on PET-MAD-S 1.6, 6 runs (100 atoms): 2,141 to 3,274 s each on 4 vCPUs (AMD EPYC, Intel Xeon).", "r²SCAN+rVV10 relaxation in VASP, 6 runs (100 atoms): 414 to 1,191 s each on 16 vCPUs (AMD EPYC, Intel Xeon).", "r²SCAN response to a field in VASP, 2 runs (100 atoms): 1,228 to 1,885 s each on 16 vCPUs (AMD EPYC).", "r²SCAN+rVV10 force constants in VASP, 2 runs (100 atoms): 421 to 854 s each on 16 vCPUs (AMD EPYC).", "r²SCAN+rVV10 elastic constants in VASP, 6 runs (100 atoms): 749 to 1,511 s each on 16 vCPUs (AMD EPYC).", "HSE06 levels in VASP, 4 runs (100 atoms): 91 to 454 s each on 16 vCPUs (AMD EPYC).", "r²SCAN optical spectrum in VASP, 4 runs (100 atoms): 462 to 903 s each on 16 vCPUs (AMD EPYC, Intel Xeon).", "r²SCAN response to a field in VASP, with no result, 2 runs: 62 to 4,190 s each on 16 vCPUs (AMD EPYC)."]}